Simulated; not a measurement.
{"formula": "Ba2IrPt3Ge4", "space_group": "P-4m2", "property": "relaxed structure and formation energy", "method": {"name": "r²SCAN", "program": "our DFT code", "known_error": "On alloys and other crystals with few anions or none in our tests, it missed measured formation enthalpies by 0.05 eV per atom and volumes by 1.5% on average. Its competing phases and elements may have used any of our builds. Put on one zero, their energies agreed within 0.13 meV per atom in nine of ten, but about one magnetic run in fifty ended in another state."}, "notes": ["A learned potential took the relaxation's first steps, and DFT finished it. No distortion of lower symmetry was looked for, except any that an order of spins or orbitals brings, so the crystal may be unstable against one.", "The values with spin–orbit coupling rest on a further run, with no atom moved and the spins started along c. All the others leave it out. In our tests on six compounds, our DFT code and VASP differed by 0.01 eV per atom on average in the coupling's effect on the formation energy.", "The hull is built from a list of measured and predicted phases of these elements, in the same method. Most of those were relaxed by a learned potential and then loosely by DFT, which in a few left the potential's cell as it was.", "In our tests the cohesive energies of 22 transition metals missed by 0.4 eV per atom on average, and a compound carries its elements' errors in proportion.", "The states at the Fermi level are averaged over about 0.1 eV.", "A label such as Pt1 counts that element's sites, in the structure's order.", "The formation energy is relative to bcc Ba, fcc Ir, fcc Pt and diamond Ge.", "Our list of phases has no other structure of this formula, so none was compared."], "caution": "Some of these results are doubtful; see the notes after them.", "values": {"formation_energy_eV_per_atom": -0.742, "energy_above_hull_meV_per_atom": 71, "cohesive_energy_eV_per_atom": 5.12, "band_gap_eV": 0.0, "states_at_fermi_level_per_eV_per_atom": 0.5, "unenhanced_sommerfeld_coefficient_mJ_per_K2_per_mol_of_atoms": 1.18, "density_g_per_cm3": 10.79, "volume_Å3_per_atom": 20.67, "magnetic_order": "antiferromagnetic", "kind_of_order_is_decided_in_this_method": false, "net_moment_μB_per_formula_unit": 0.0, "formation_energy_with_spin_orbit_eV_per_atom": -0.724, "band_gap_with_spin_orbit_eV": 0.0, "states_at_fermi_level_with_spin_orbit_per_eV_per_atom": 0.52, "dimensions_of_bonding": 3, "is_polar": false, "nearest_neighbours_Å": {"Pt–Ge": 2.54, "Ir–Ge": 2.55, "Ba–Pt": 3.4}, "neighbours": {"Ba": "6 Pt (4 at 3.40 and 2 at 3.49 Å), 8 Ge (4 at 3.41 and 4 at 3.43 Å) and 2 Ir at 3.49 Å [1 more Ge at 3.98 Å]", "Ir": "4 Ge at 2.55 Å, 4 Pt at 3.12 Å and 4 Ba at 3.49 Å", "Pt1": "4 Ge at 2.55 Å, 4 Ir at 3.12 Å and 4 Ba at 3.49 Å", "Pt2": "5 Ge (4 at 2.54 and 1 at 2.76 Å) and 4 Ba at 3.40 Å", "Ge1 and Ge2": "4 Pt at 2.54 Å, 4 Ge at 3.12 Å and 4 Ba at 3.41 Å", "Ge3": "2 Ir at 2.55 Å, 3 Pt (2 at 2.55 and 1 at 2.76 Å) and 4 Ba at 3.43 Å [1 more Ba at 3.98 Å]"}, "lowest_mixture_of_other_formulas": [{"formula": "BaPt2Ge2", "space_group": "C2/c", "share_of_atoms": 0.75, "formation_energy_eV_per_atom": -0.85, "structure_is_from": "OQMD"}, {"formula": "BaIr2Ge2", "space_group": "P2_1/c", "share_of_atoms": 0.25, "formation_energy_eV_per_atom": -0.701, "structure_is_by_analogy": true}], "energy_above_that_mixture_meV_per_atom": 71}, "structure": {"cell": {"a": 4.415, "c": 10.602}, "sites": [["Ba", "2g", 0, 0.5, 0.2549], ["Ir", "1a", 0, 0, 0], ["Pt", "1b", 0.5, 0.5, 0], ["Pt", "2g", 0, 0.5, 0.6188], ["Ge", "1c", 0.5, 0.5, 0.5], ["Ge", "1d", 0, 0, 0.5], ["Ge", "2g", 0, 0.5, 0.8795]], "relaxed_in": "r²SCAN", "before_relaxation": {"source": "a calculated one from the Alexandria database", "space_group": "P-4m2", "cell": {"a": 4.442, "c": 10.691}, "sites": [["Ba", "2g", 0, 0.5, 0.255], ["Ir", "1a", 0, 0, 0], ["Pt", "1b", 0.5, 0.5, 0], ["Pt", "2g", 0, 0.5, 0.6221], ["Ge", "1c", 0.5, 0.5, 0.5], ["Ge", "1d", 0, 0, 0.5], ["Ge", "2g", 0, 0.5, 0.877]]}}, "notes_on_the_results": {"notes": ["In a separate calculation of its elastic constants at 0 K, a strain lowered the structure's energy, so it came out mechanically unstable. These values are for it undistorted.", "The magnetic order is undecided, since the lowest states are too close to rank with confidence. Only some starts reach its moments, and DFT often gives such a metal moments that the real one lacks, so this one's may not be real.", "Spin–orbit coupling takes its largest spin moment from 0.23 to 0.16 μB."]}, "run_times": {"relaxation_and_ground_state": ["The learned potential PET-MAD, first guess at the structure, which DFT may not use (10 atoms): 13 s on 4 vCPUs (AMD EPYC).", "Our DFT code, r²SCAN single point, 9 runs (10 atoms): from 19 s (192 k-points, light settings) to 51 s (200 k-points, spin-polarised, light settings) on 4 vCPUs (AMD EPYC), summing to 5.2 min.", "Our DFT code, r²SCAN single point, 8 runs (spin-polarised): from 21 s (20 atoms, 100 k-points, light settings) to 49 s (20 atoms, 128 k-points, light settings) on 16 vCPUs (AMD EPYC), summing to 4.4 min.", "Our DFT code, r²SCAN relaxation, 2 runs (10 atoms, 196 k-points): 11 s (5 steps) and 34 s (spin-polarised, 6 steps) on 16 vCPUs (AMD EPYC).", "Our DFT code, r²SCAN single point (20 atoms, 243 k-points, spin-polarised): 3.1 min on 16 vCPUs (AMD EPYC).", "Our DFT code, r²SCAN single point with band energies (20 atoms, 243 k-points, bands at 60 k-points, spin-polarised): 85 s on 16 vCPUs (AMD EPYC).", "Our DFT code, r²SCAN single point with density of states (20 atoms, 75 k-points, 600-point k-mesh for the density of states, spin-polarised): 54 s on 16 vCPUs (AMD EPYC).", "Our DFT code, r²SCAN+SOC single point with density of states (20 atoms, 75 k-points, 600-point k-mesh for the density of states): 95 s on 16 vCPUs (AMD EPYC).", "Together these used 3.6 vCPU-hours."]}}